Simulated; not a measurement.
{"material": "amorphous SiO₂/largely crystalline HfO₂ with an oxide layer of 75% Mg and 25% Sc", "family": "dipole layers between amorphous silica and largely crystalline hafnia", "design": {"dopant": "Mg", "codopant": "Sc", "share": 25}, "added_cations_1e14_per_cm2": {"Mg": 5.44, "Sc": 1.81}, "method": "Learned potentials made this structure. NEP89 quenched the two films, and PET-MAD relaxed them, and then, with every mass set to 25 u, melted the middle of the stack at 5000 K, held it at 3200 K for 4.5 ps, cooled it to 1400 K in 9 ps and then to 100 K, and relaxed it. r²SCAN at 500 eV (PAW, Γ point, dipole correction) then relaxed it for up to 12 steps, towards 0.12 eV/Å. Atoms tagged 0 stayed where the potentials put them, and those tagged 2 moved as one body. The undoped stacks' and crystalline oxides' values were calculated beforehand in the DFT code, with the same PAW files. A threshold shift is the vacuum step of a blank, which is the same stack with a layer of HfO₂, less this stack's.", "check_against_measurements": "This method missed its check: for six elements, differences between mean shifts were 0.32 V off, where 0.25 was allowed and predicting no change gives 0.44. That supports a large change's direction, and not its size. The other quantities are unchecked. Measured with Sc alone, in other stacks: −0.05 V for a whole film of its oxide, with fixed charge taken out (Adachi et al., ECS Transactions 11(4), 157, 2007).", "limits": "There is no silicon channel, gate metal or fixed charge, and the layer was put at the interface by hand. The potentials have no explicit long-range electrostatics. PET-MAD's energies favour large dipoles more than r²SCAN's do, so it probably exaggerates differences between layers. The slab's free faces can set its gap. The melt's height is fixed by an assumed volume for each oxide, which the added thickness mostly repeats.", "note": "This is one small glass. Its step scatters from glass to glass by 0.6 to 1.2 V, depending on the layer, so only the mean of many is a prediction. A state's shares are as the DFT code divides it among the atoms, and another division would give other shares.", "zero_of_the_shifts": "The blank only adds HfO₂ to HfO₂, which should shift nothing, yet its vacuum step lies 0.26 ± 0.05 V from that of the stack with no layer, for an unknown cause. So the zero of these shifts is unsure by about that much, and those from the blank were mostly more negative than the measured ones.", "threshold_shift_of_all_cells_V": {"mean": -0.385, "standard_error": 0.079, "cells": 128, "mean_from_the_stack_with_no_layer": -0.121}, "r2SCAN": {"vacuum_step_hafnia_less_silica_eV": -1.489, "slab_gap_eV": 3.325, "highest_filled_state_shares": {"Si": 0.02, "O": 0.95, "Hf": 0.0, "Mg": 0.01, "Sc": 0.01}, "lowest_empty_state_shares": {"Si": 0.0, "O": 0.37, "Hf": 0.63, "Mg": 0.0, "Sc": 0.0}, "threshold_shift_V": 0.637, "largest_force_left_eV_per_angstrom": 0.076, "dopants": {"Mg": {"effective_coordination_number": 4.16, "oxygen_bond_angstrom": 2.022, "share_of_its_oxygens_on_Si": 0.75, "share_of_its_oxygens_on_Hf": 0.42}, "Sc": {"effective_coordination_number": 3.91, "oxygen_bond_angstrom": 2.004, "share_of_its_oxygens_on_Si": 1.0, "share_of_its_oxygens_on_Hf": 0.0}}, "Si_O_Si_bridges": 36, "oxygens_on_one_Si": 24, "O_O_bonds": 0}, "structure_from_the_learned_potentials": {"cell_angstrom": [10.5, 10.5, 28.0], "elements": "Si O Si O O O O O O Si O O O O Si Si O Si O Si O O O O Si O Si Si O O Si O O Si Si Si O O O Si O Si O O O Si Si Si Si O O O O O O O O O O O Si Si O O Si O O Si O O O O O O O Hf Hf O O Hf O O O Hf O O Hf O Hf O O Hf O Hf O O Hf Hf O O Hf O O Hf O O O O Hf Hf Hf O O O O O Hf O Hf O O O O O O O O Hf Hf O O O Hf Hf Hf O O O O O O Hf Hf O O Mg O O O O Mg O Mg O O O Mg Mg Mg Sc Sc", "tags": "00010100001101010001111001111001111101100101001000011001000111011110001111212111112121212121211111221211212122221112212222211211122122121222122211111111111111111", "positions_angstrom": [[9.522, 5.212, 6.308], [1.116, 10.161, 7.519], [8.882, 2.516, 6.302], [8.048, 0.572, 10.768], [2.77, 6.05, 5.476], [7.566, 5.219, 12.008], [8.828, 3.955, 5.524], [6.67, 3.954, 8.874], [2.35, 8.626, 5.594], [1.227, 9.735, 5.929], [3.791, 5.14, 15.018], [9.095, 6.792, 10.218], [7.623, 1.512, 6.034], [4.433, 8.323, 10.016], [9.323, 7.994, 6.248], [3.335, 4.528, 9.07], [2.025, 3.406, 5.213], [4.542, 7.228, 8.759], [2.175, 1.933, 7.264], [8.141, 9.926, 9.581], [6.138, 2.384, 10.762], [0.494, 1.45, 9.406], [7.686, 7.629, 14.281], [5.944, 7.46, 7.94], [6.15, 8.318, 6.56], [6.692, 9.902, 13.74], [2.757, 5.415, 16.277], [10.114, 7.743, 9.391], [2.791, 0.24, 9.337], [8.635, 5.38, 7.676], [1.447, 2.0, 5.807], [5.551, 10.424, 11.344], [0.97, 1.045, 14.802], [1.883, 8.94, 13.146], [8.908, 5.444, 11.204], [10.042, 1.593, 14.178], [1.71, 0.561, 5.086], [4.174, 3.166, 9.324], [3.288, 4.798, 17.732], [3.375, 7.465, 6.044], [9.518, 6.581, 5.466], [6.677, 1.085, 11.615], [7.717, 8.217, 6.14], [4.391, 5.774, 9.388], [3.365, 7.484, 7.67], [2.111, 4.739, 6.19], [6.355, 8.362, 13.772], [8.258, 4.146, 8.651], [6.875, 0.624, 7.201], [3.033, 4.495, 7.485], [9.944, 7.774, 7.754], [3.048, 9.786, 13.925], [10.226, 5.479, 12.177], [5.924, 9.937, 6.653], [8.842, 2.826, 7.899], [9.624, 9.31, 9.858], [4.935, 7.755, 5.589], [0.576, 4.932, 6.688], [10.242, 9.147, 5.56], [1.119, 7.554, 9.938], [5.718, 8.883, 10.912], [5.698, 2.728, 9.227], [5.98, 1.523, 8.193], [7.011, 8.833, 9.943], [3.455, 4.178, 13.706], [9.014, 4.251, 10.067], [4.66, 4.696, 12.732], [1.67, 0.915, 8.416], [10.326, 1.927, 5.93], [8.086, 10.448, 8.046], [2.109, 4.731, 10.048], [5.829, 7.905, 12.209], [6.91, 0.548, 17.168], [9.037, 0.51, 14.962], [1.47, 4.683, 22.909], [8.385, 3.863, 16.004], [8.475, 6.128, 21.379], [9.775, 3.109, 14.662], [1.328, 4.952, 15.86], [0.165, 9.846, 15.884], [6.869, 2.828, 15.379], [6.84, 1.826, 13.017], [6.718, 2.292, 20.903], [10.165, 1.947, 18.703], [1.463, 2.24, 22.847], [4.839, 0.248, 15.568], [3.219, 3.535, 22.486], [8.721, 3.007, 17.738], [6.72, 3.542, 22.49], [0.992, 3.478, 18.625], [4.973, 9.934, 22.906], [2.846, 10.38, 18.274], [10.217, 7.535, 20.888], [10.446, 7.509, 18.832], [8.418, 1.062, 19.368], [9.845, 8.138, 16.924], [6.76, 0.862, 15.148], [3.058, 1.016, 15.151], [6.723, 10.262, 21.093], [8.476, 9.94, 22.904], [6.733, 1.99, 18.674], [3.223, 5.006, 21.094], [1.39, 6.25, 19.2], [3.209, 7.16, 18.649], [10.219, 10.261, 21.082], [1.642, 1.103, 19.338], [3.218, 2.285, 20.898], [2.973, 7.036, 16.618], [4.973, 0.877, 21.384], [10.223, 8.789, 22.472], [1.471, 0.874, 21.371], [10.212, 2.289, 20.892], [0.687, 8.714, 14.221], [10.436, 0.476, 17.459], [3.041, 1.763, 17.204], [8.471, 2.247, 22.855], [4.973, 6.124, 21.382], [8.684, 6.297, 19.177], [3.224, 8.787, 22.476], [6.733, 7.54, 20.897], [3.226, 7.534, 20.893], [3.225, 10.258, 21.085], [4.967, 4.686, 22.914], [7.199, 5.418, 16.659], [2.242, 9.88, 16.407], [1.472, 7.492, 22.842], [4.238, 8.895, 18.115], [2.813, 3.068, 18.719], [8.249, 7.082, 16.045], [8.482, 7.496, 22.854], [6.722, 5.013, 21.1], [6.952, 7.743, 17.544], [8.471, 0.881, 21.377], [1.472, 6.12, 21.375], [6.759, 5.832, 18.562], [4.966, 2.242, 22.86], [9.285, 5.572, 15.312], [4.978, 7.493, 22.852], [8.472, 4.69, 22.911], [10.222, 5.007, 21.09], [4.977, 0.944, 19.173], [6.728, 8.79, 22.482], [10.218, 3.536, 22.482], [1.474, 9.934, 22.897], [4.94, 6.347, 19.274], [4.313, 6.644, 13.206], [1.633, 8.739, 18.782], [2.575, 7.519, 12.56], [6.193, 3.867, 18.565], [5.088, 7.792, 14.591], [2.433, 9.086, 10.181], [1.409, 9.742, 11.791], [6.38, 3.789, 12.409], [3.483, 2.618, 14.087], [10.054, 1.536, 12.593], [2.049, 4.701, 13.089], [3.785, 8.71, 15.678], [0.294, 4.85, 14.199], [6.134, 9.447, 18.061], [0.028, 0.545, 11.029], [1.535, 5.91, 11.477]]}, "structure_after_r2SCAN": {"cell_angstrom": [10.5, 10.5, 28.0], "elements": "Si O Si O O O O O O Si O O O O Si Si O Si O Si O O O O Si O Si Si O O Si O O Si Si Si O O O Si O Si O O O Si Si Si Si O O O O O O O O O O O Si Si O O Si O O Si O O O O O O O Hf Hf O O Hf O O O Hf O O Hf O Hf O O Hf O Hf O O Hf Hf O O Hf O O Hf O O O O Hf Hf Hf O O O O O Hf O Hf O O O O O O O O Hf Hf O O O Hf Hf Hf O O O O O O Hf Hf O O Mg O O O O Mg O Mg O O O Mg Mg Mg Sc Sc", "tags": "00010100001101010001111001111001111101100101001000011001000111011110001111212111112121212121211111221211212122221112212222211211122122121222122211111111111111111", "positions_angstrom": [[9.522, 5.212, 6.308], [1.116, 10.161, 7.519], [8.882, 2.516, 6.302], [8.067, 0.586, 10.762], [2.77, 6.05, 5.476], [7.657, 5.281, 12.051], [8.828, 3.955, 5.524], [6.67, 3.954, 8.874], [2.35, 8.626, 5.594], [1.227, 9.735, 5.929], [3.956, 5.328, 14.811], [9.107, 6.826, 10.199], [7.623, 1.512, 6.034], [4.446, 8.346, 9.991], [9.323, 7.994, 6.248], [3.333, 4.524, 9.062], [2.025, 3.406, 5.213], [4.542, 7.228, 8.759], [2.175, 1.933, 7.264], [8.176, 9.949, 9.575], [6.146, 2.39, 10.739], [0.474, 1.47, 9.357], [7.896, 7.776, 14.096], [5.944, 7.46, 7.94], [6.15, 8.318, 6.56], [6.86, 10.025, 13.579], [2.964, 5.585, 16.117], [10.133, 7.769, 9.381], [2.798, 0.266, 9.336], [8.635, 5.38, 7.676], [1.447, 2.0, 5.807], [5.548, 10.465, 11.294], [1.133, 1.199, 14.612], [2.01, 9.008, 13.068], [8.967, 5.488, 11.192], [10.185, 1.755, 14.054], [1.71, 0.561, 5.086], [4.17, 3.168, 9.32], [3.551, 4.952, 17.532], [3.375, 7.465, 6.044], [9.518, 6.581, 5.466], [6.697, 1.102, 11.596], [7.717, 8.217, 6.14], [4.375, 5.783, 9.398], [3.365, 7.484, 7.67], [2.111, 4.739, 6.19], [6.53, 8.478, 13.645], [8.258, 4.146, 8.651], [6.875, 0.624, 7.201], [3.033, 4.495, 7.485], [9.944, 7.774, 7.754], [3.199, 9.879, 13.776], [10.312, 5.55, 12.122], [5.924, 9.937, 6.653], [8.842, 2.826, 7.899], [9.655, 9.332, 9.851], [4.935, 7.755, 5.589], [0.576, 4.932, 6.688], [10.242, 9.147, 5.56], [1.146, 7.576, 9.907], [5.74, 8.932, 10.848], [5.693, 2.732, 9.215], [5.98, 1.523, 8.193], [7.027, 8.867, 9.887], [3.583, 4.302, 13.54], [9.009, 4.276, 10.069], [4.743, 4.826, 12.533], [1.67, 0.915, 8.416], [10.326, 1.927, 5.93], [8.086, 10.448, 8.046], [2.087, 4.725, 10.009], [5.928, 7.965, 12.138], [7.101, 0.748, 17.012], [9.192, 0.668, 14.845], [1.706, 4.931, 22.727], [8.511, 4.066, 15.84], [8.711, 6.376, 21.197], [9.926, 3.265, 14.561], [1.532, 5.102, 15.735], [0.33, 10.015, 15.751], [7.0, 2.999, 15.25], [6.898, 1.923, 12.955], [6.954, 2.541, 20.721], [10.398, 2.195, 18.514], [1.699, 2.488, 22.665], [5.006, 0.37, 15.404], [3.454, 3.784, 22.304], [8.936, 3.222, 17.549], [6.956, 3.791, 22.308], [1.251, 3.697, 18.443], [5.209, 10.182, 22.724], [2.992, 10.575, 18.072], [10.452, 7.783, 20.706], [10.656, 7.696, 18.656], [8.66, 1.293, 19.187], [10.022, 8.349, 16.785], [6.91, 1.028, 14.995], [3.224, 1.149, 14.965], [6.959, 10.51, 20.911], [8.712, 10.188, 22.722], [6.966, 2.212, 18.497], [3.459, 5.255, 20.912], [1.623, 6.459, 19.022], [3.425, 7.386, 18.479], [10.455, 10.51, 20.9], [1.88, 1.34, 19.168], [3.454, 2.534, 20.716], [3.166, 7.205, 16.456], [5.209, 1.125, 21.202], [10.459, 9.037, 22.29], [1.706, 1.122, 21.189], [10.447, 2.537, 20.71], [0.834, 8.806, 14.164], [10.708, 0.707, 17.302], [3.222, 1.926, 16.987], [8.707, 2.495, 22.673], [5.209, 6.373, 21.2], [8.908, 6.506, 18.998], [3.46, 9.036, 22.294], [6.969, 7.789, 20.715], [3.462, 7.782, 20.711], [3.461, 10.506, 20.903], [5.203, 4.934, 22.732], [7.362, 5.647, 16.476], [2.406, 10.04, 16.226], [1.708, 7.74, 22.66], [4.423, 9.12, 17.914], [3.062, 3.235, 18.52], [8.45, 7.274, 15.875], [8.718, 7.745, 22.672], [6.958, 5.261, 20.918], [7.161, 7.967, 17.382], [8.706, 1.129, 21.195], [1.708, 6.368, 21.193], [6.969, 6.065, 18.386], [5.202, 2.491, 22.678], [9.498, 5.759, 15.225], [5.214, 7.741, 22.67], [8.708, 4.939, 22.729], [10.457, 5.255, 20.908], [5.195, 1.213, 19.01], [6.964, 9.038, 22.3], [10.454, 3.785, 22.3], [1.71, 10.182, 22.715], [5.157, 6.579, 19.091], [4.462, 6.748, 13.173], [1.822, 8.945, 18.61], [2.693, 7.588, 12.489], [6.446, 4.092, 18.385], [5.305, 7.926, 14.53], [2.455, 9.101, 10.144], [1.457, 9.781, 11.735], [6.441, 3.857, 12.33], [3.692, 2.751, 13.933], [10.111, 1.701, 12.474], [2.139, 4.752, 12.984], [3.987, 8.889, 15.552], [0.454, 4.986, 14.114], [6.324, 9.657, 17.892], [0.08, 0.587, 10.999], [1.609, 5.975, 11.405]]}, "run_times": ["melt and quench of 2 cells with the learned potential PET-MAD, 64 runs (161 atoms): 1,972 to 5,791 s each on 4 vCPUs (AMD EPYC, Intel Xeon).", "r²SCAN relaxation, 128 runs (161 atoms): 85 to 767 s each on 16 vCPUs (AMD EPYC, Intel Xeon).", "HSE06 single point, 4 runs (161 atoms): 411 to 1,130 s each on 16 vCPUs (AMD EPYC, Intel Xeon)."]}